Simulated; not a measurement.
{"formula": "Y2Pt4Zn5", "space_group": "Fmmm", "property": "relaxed structure and formation energy", "method": {"name": "r²SCAN", "program": "our DFT code", "known_error": "On alloys and other crystals with few anions or none in our tests, it missed measured formation enthalpies by 0.05 eV per atom and volumes by 1.5% on average. Its competing phases and elements may have used any of our builds. Put on one zero, their energies agreed within 0.13 meV per atom in nine of ten, but about one magnetic run in fifty ended in another state."}, "notes": ["A learned potential took the relaxation's first steps, and DFT finished it. No distortion of lower symmetry was looked for, except any that an order of spins or orbitals brings, so the crystal may be unstable against one.", "The values with spin–orbit coupling rest on a further run, with no atom moved. All the others leave it out. In our tests on six compounds, our DFT code and VASP differed by 0.01 eV per atom on average in the coupling's effect on the formation energy.", "The hull is built from a list of measured and predicted phases of these elements, in the same method. Most of those were relaxed by a learned potential and then loosely by DFT, which in a few left the potential's cell as it was.", "In our tests the cohesive energies of 22 transition metals missed by 0.4 eV per atom on average, and a compound carries its elements' errors in proportion.", "The states at the Fermi level are averaged over about 0.1 eV.", "A label such as Zn1 counts that element's sites, in the structure's order.", "The formation energy is relative to hcp Y (ferromagnetic in r²SCAN, unlike the real metal; the moments lower that metal by about 40 meV per Y atom), fcc Pt and hcp Zn.", "Our list of phases has no other structure of this formula, so none was compared."], "values": {"formation_energy_eV_per_atom": -0.797, "energy_above_hull_meV_per_atom": 54, "cohesive_energy_eV_per_atom": 4.28, "band_gap_eV": 0.0, "states_at_fermi_level_per_eV_per_atom": 0.35, "unenhanced_sommerfeld_coefficient_mJ_per_K2_per_mol_of_atoms": 0.83, "density_g_per_cm3": 10.83, "volume_Å3_per_atom": 17.91, "magnetic_order": "none", "formation_energy_with_spin_orbit_eV_per_atom": -0.778, "band_gap_with_spin_orbit_eV": 0.0, "states_at_fermi_level_with_spin_orbit_per_eV_per_atom": 0.3, "dimensions_of_bonding": 3, "is_polar": false, "nearest_neighbours_Å": {"Pt–Zn": 2.54, "Y–Pt": 3.01}, "neighbours": {"Y": "6 Pt (4 at 3.01 and 2 at 3.19 Å) and 10 Zn (4 at 3.11, 2 at 3.59 and 4 at 3.62 Å)", "Pt": "5 Zn (3 at 2.54 and 2 at 2.61 Å), 3 Pt (1 at 2.90 and 2 at 3.12 Å) and 3 Y (2 at 3.01 and 1 at 3.19 Å)", "Zn1": "4 Pt at 2.54 Å, 4 Zn at 2.65 Å and 4 Y at 3.59 Å", "Zn2": "4 Pt at 2.61 Å, 4 Zn (2 at 2.61 and 2 at 2.65 Å) and 4 Y at 3.62 Å", "Zn3": "4 Pt at 2.54 Å, 2 Zn at 2.61 Å and 4 Y at 3.11 Å"}, "lowest_mixture_of_other_formulas": [{"formula": "YPt2Zn3", "space_group": "P6/mmm", "share_of_atoms": 0.727, "formation_energy_eV_per_atom": -0.805, "structure_is_from": "OQMD"}, {"formula": "Y2Pt4Zn3", "space_group": "Cmce", "share_of_atoms": 0.273, "formation_energy_eV_per_atom": -0.977, "structure_is_from": "OQMD"}], "energy_above_that_mixture_meV_per_atom": 54}, "structure": {"cell": {"a": 5.22, "b": 9.23, "c": 16.355}, "sites": [["Y", "8i", 0, 0, 0.3489], ["Pt", "16m", 0, 0.1572, 0.1275], ["Zn", "4a", 0, 0, 0], ["Zn", "8e", 0.25, 0.25, 0], ["Zn", "8f", 0.25, 0.25, 0.25]], "relaxed_in": "r²SCAN", "before_relaxation": {"source": "a calculated one from the Alexandria database", "space_group": "Fmmm", "cell": {"a": 5.31, "b": 9.166, "c": 16.63}, "sites": [["Y", "8i", 0, 0, 0.3555], ["Pt", "16m", 0, 0.1591, 0.1279], ["Zn", "4a", 0, 0, 0], ["Zn", "8e", 0.25, 0.25, 0], ["Zn", "8f", 0.25, 0.25, 0.25]]}}, "notes_on_the_results": {"notes": ["No lower state came from starting with parallel or opposed spins."]}, "run_times": {"relaxation_and_ground_state": ["The learned potential PET-MAD, first guess at the structure, which DFT may not use (11 atoms): 10 s on 4 vCPUs (Intel Xeon).", "Our DFT code, r²SCAN single point, 7 runs (11 atoms): from 6 s (192 k-points, light settings) to 25 s (192 k-points, spin-polarised, light settings) on 4 vCPUs (AMD EPYC), summing to 1.9 min.", "Our DFT code, r²SCAN single point, 4 runs (22 atoms, 96 k-points, spin-polarised, light settings): 16 to 28 s each on 16 vCPUs (AMD EPYC), summing to 87 s.", "Our DFT code, r²SCAN relaxation (11 atoms, 192 k-points, 6 steps): 12 s on 16 vCPUs (AMD EPYC).", "Our DFT code, r²SCAN single point with band energies (11 atoms, 240 k-points, bands at 229 k-points): 10 s on 16 vCPUs (AMD EPYC).", "Our DFT code, r²SCAN single point with density of states (11 atoms, 96 k-points, 768-point k-mesh for the density of states): 10 s on 16 vCPUs (AMD EPYC).", "Our DFT code, r²SCAN+SOC single point with density of states (11 atoms, 96 k-points, 768-point k-mesh for the density of states): 29 s on 16 vCPUs (AMD EPYC).", "Together these used 48 vCPU-minutes."]}}